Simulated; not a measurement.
{"material": "Hf0.5Zr0.5O2 with Sc on 3.12% of the cation sites and F on 1.56% of the anion sites, stress-free", "series": ["Hf0.5Zr0.5O2 with 1 X on cation sites and 1 F on anion sites, in a cell of 32 formula units, stress-free: the element X changes", "Fluorite oxides with 1 Sc on cation sites and 1 F on anion sites, in a cell of 32 formula units, stress-free: the host changes", "Hf0.5Zr0.5O2 with 1 Sc on cation sites and 1 X on anion sites, in a cell of 32 formula units, stress-free: the element X changes", "Hf0.5Zr0.5O2 with n Sc on cation sites and n F on anion sites, in a cell of 32 formula units, stress-free: the number n changes"], "method": "Plane-wave PAW DFT in our DFT code, with static nuclei, in a neutral periodic cell of 32 formula units, Zr16Hf15ScO63F. Structures were searched with the learned potential PET-MAD, which also proposed the steps, and relaxed on r²SCAN+rVV10's forces at the k-point (¼, ¼, ¼). Values in r²SCAN, PBEsol and LDA are each relaxed again in that functional, on its own lattice, and HSE06's are single points on the r²SCAN+rVV10 structures. Energies, gaps and charges are taken on four k-points that include Γ, after a search for lower electronic states, which also tries spin in the main method, and in the others if the gap is narrow. A gap is between the last filled and the first empty level there, a defect's included. The smooth cutoff is centred at 570 eV, or 510 eV in HSE06. The cell's edges are free and its angles held. The polar phase's long axis is a, its polar and spacer layers alternate along b, and its polar axis is c. Space groups are those of the pure oxides. The starting state was tested for a plateau by relaxing its atoms further, towards 0.001 eV/Å, and then its cell if they moved, and any fall of over 0.5 meV per formula unit was kept. The reversed states and any minimum on a route weren't tested so. The cations are in one fixed quasi-random arrangement. Coordinations are Hoppe's effective ones, with their weighted bond lengths. The dopants' and vacancies' sites aren't searched again in the reversed state, so it can differ in energy. Uniform reversal is a climbing elastic band on which the rows of anions along c are held in step, as is the ions' net shift along a and b. The atoms are otherwise free. A barrier is its top over the starting state. That top wasn't tested for a second unstable direction, so a lower way may lie beside it. The polarisation is half the charge that a reversal moves along c, by Berry phases. Those phases, and the images' and the reversed state's energies, are at (¼, ¼, ¼). The steepest slope is the field along c at which the band's own path would run downhill throughout. Nothing is relaxed in a field, so it only estimates the intrinsic coercive field. Real films switch by nuclei and moving walls, at lower fields. The free path holds no atoms, and its barrier depends on the cell's size. It was searched with PET-MAD, on which its way between the saddles rests. The other methods have only the saddle that is highest in the main one.", "known_errors": ["The checks against measurements give mean differences, for r²SCAN+rVV10 unless another method is named. Our marks were set beforehand. A value's is in brackets, and changes between compositions or stresses have to be within 50% of their size, with 80% going the right way.", "The polarisation by the tetragonal route, against spontaneous ones inferred from Y-doped HfO2 films: 12% off on 3 values (mark 20%). This met our marks.", "That polarisation, against √3 times the remanent one of (111) HfO2 films with Ce, Y or Zr: 2.1 times as large on 5 values (mark 20%); the changes are 46% off; 2 of 2 go the right way. This missed our marks. A remanent value counts only the part of a film that is polar and switches.", "The steepest slope of a uniform reversal's energy against its polarisation, on the route where it's least, against the coercive fields along c of (111) HfO2 films with Ce, Y or Zr: 7.7 times as large on 5 values (mark 50%). This missed our marks. Films switch by nuclei and moving walls.", "Barriers have no measured values. Other dopants weren't checked, nor the effects of vacancies or strain.", "VASP's r²SCAN+rVV10 differs by 4% on 22 barriers (of 74 meV per formula unit on average).", "In undoped crystals, on 24 barriers (of 106 meV per formula unit on average), the differences from the RPA are 5% for r²SCAN+rVV10, 7% for r²SCAN, 5% for PBEsol, 9% for LDA and 12% for HSE06.", "The free path is searched twice, the second time harder, and the lower sound one is kept. ", "Our DFT code warns that the Berry phases' mesh is coarse, but 2×2×4 k-points changed 15 polarisations by 0.3% at most.", "Another quasi-random arrangement of the dopants changed 48 uniform barriers by 11% on average, and 37 meV per formula unit at most."], "doubts": ["Some of these results are doubtful; see the notes after them."], "starting_state": {"r²SCAN+rVV10": {"a_b_c_A": [5.249, 5.04, 5.066], "volume_per_cation_site_A3": 33.5, "by_element": {"Sc": {"coordination": 6.8, "bond_A": 2.146, "bader_charge_e": 2.14}, "Hf": {"coordination": 6.8, "bond_A": 2.132, "bader_charge_e": 2.73}, "Zr": {"coordination": 6.8, "bond_A": 2.145, "bader_charge_e": 2.69}, "O": {"coordination": 3.4, "bond_A": 2.137, "bader_charge_e": -1.35}, "F": {"coordination": 2.9, "bond_A": 2.209, "bader_charge_e": -0.82}}, "mean_anion_shifts_from_fluorite_A": {"tetragonal_along_a": 0.353, "polar_along_c": 0.286, "antipolar_along_c": 0.284}}, "gap_eV": {"r²SCAN+rVV10": 4.55, "HSE06": 5.69}}, "uniform_reversal": {"by the tetragonal structure": {"motion": "The threefold oxygens go back through their fluorite sites, and the same layers end polar.", "barrier_meV_per_formula_unit": {"r²SCAN+rVV10": 63.7, "r²SCAN": 62.8, "PBEsol": 60.3, "LDA": 57.8, "HSE06": 60.9}, "polarisation_uC_per_cm2": {"r²SCAN+rVV10": 52.5, "r²SCAN": 50.7, "PBEsol": 53.1, "LDA": 55.2}, "steepest_slope_as_a_field_there_and_back_MV_per_cm": {"r²SCAN+rVV10": [15.0, 14.4], "r²SCAN": [14.4, 13.6], "PBEsol": [14.2, 13.7], "LDA": [14.6, 14.1]}, "reversed_state's_energy_meV_per_formula_unit": {"r²SCAN+rVV10": 4.9, "r²SCAN": 4.8, "PBEsol": 4.4, "LDA": 4.5}, "r²SCAN+rVV10": {"tetragonal_minimum": "yes", "anions'_mean_travel_against_the_cations_A": 0.57, "effective_charge_of_an_anion_over_that_travel_e": -1.92, "images": {"charge_switched_uC_per_cm2": [0.0, 7.1, 14.0, 22.2, 33.2, 40.0, 52.4, 65.3, 72.7, 83.4, 91.0, 97.9, 104.9], "energy_meV_per_formula_unit": [0.0, 8.5, 28.1, 51.3, 62.8, 60.8, 56.8, 61.2, 63.7, 52.8, 31.9, 13.1, 4.9], "largest_force_left_eV_per_A": 0.03}}, "top": {"r²SCAN+rVV10": {"a_b_c_A": [5.215, 5.07, 5.075], "volume_per_cation_site_A3": 33.55, "by_element": {"Sc": {"coordination": 6.2, "bond_A": 2.124, "bader_charge_e": 2.14}, "Hf": {"coordination": 6.4, "bond_A": 2.126, "bader_charge_e": 2.74}, "Zr": {"coordination": 6.4, "bond_A": 2.139, "bader_charge_e": 2.7}, "O": {"coordination": 3.2, "bond_A": 2.132, "bader_charge_e": -1.36}, "F": {"coordination": 2.8, "bond_A": 2.192, "bader_charge_e": -0.82}}, "mean_anion_shifts_from_fluorite_A": {"tetragonal_along_a": 0.294, "polar_along_c": -0.102, "antipolar_along_c": -0.072}}, "gap_eV": {"r²SCAN+rVV10": 4.82, "HSE06": 5.97}}}, "with the layers changing roles": {"motion": "The spacer layers turn polar as the polar ones turn into spacers. Halfway is the Pbcn structure, or the tetragonal one where the antipolar shift vanishes.", "barrier_meV_per_formula_unit": {"r²SCAN+rVV10": 102.7, "r²SCAN": 75.3, "PBEsol": 101.2, "LDA": 147.6, "HSE06": 60.5}, "HSE06_along_the_band": {"about": "The r²SCAN+rVV10 top is image 8, where the start is 0. HSE06 was run on each inner image whose r²SCAN+rVV10 energy over the start is positive and exceeds 80% of HSE06's at that top, and its highest counts as its top. Its own path wasn't relaxed.", "energy_by_image_meV_per_formula_unit": {"2": 35.2, "3": 54.3, "4": 49.4, "5": 35.3, "6": 22.8, "7": 36.6, "8": 55.4, "9": 60.5, "10": 46.0}}, "another_way": "In r²SCAN+rVV10 this band keeps an antipolar shift halfway, as the Pbcn structure does. A second band to the same state, begun by the tetragonal structure, has a barrier of 68.9 meV per formula unit. So this route's other values aren't for the lowest way to that state.", "polarisation_uC_per_cm2": {"r²SCAN+rVV10": 52.7, "r²SCAN": 50.9, "PBEsol": 53.3, "LDA": 55.6}, "steepest_slope_as_a_field_there_and_back_MV_per_cm": {"r²SCAN+rVV10": [17.5, 15.5], "r²SCAN": [14.3, 12.2], "PBEsol": [17.0, 15.0]}, "reversed_state's_energy_meV_per_formula_unit": {"r²SCAN+rVV10": 16.4, "r²SCAN": 16.0, "PBEsol": 16.6, "LDA": 17.3}, "no_field": "In LDA the band takes another way, or is too irregular for one.", "antipolar_shift_near_halfway_A": {"r²SCAN+rVV10": 0.39, "r²SCAN": 0.39, "PBEsol": 0.38, "LDA": 0.36}, "r²SCAN+rVV10": {"anions'_mean_travel_against_the_cations_A": 0.568, "effective_charge_of_an_anion_over_that_travel_e": -1.94, "images": {"charge_switched_uC_per_cm2": [0.0, 10.5, 22.0, 32.8, 43.2, 48.8, 52.7, 57.0, 63.9, 72.8, 83.2, 94.8, 105.4], "energy_meV_per_formula_unit": [0.0, 15.5, 54.9, 88.3, 99.8, 96.3, 93.0, 97.3, 102.9, 94.3, 66.0, 30.7, 16.4], "largest_force_left_eV_per_A": 0.03}}, "top": {"r²SCAN+rVV10": {"a_b_c_A": [5.538, 5.018, 5.143], "volume_per_cation_site_A3": 35.74, "by_element": {"Sc": {"coordination": 5.9, "bond_A": 2.099, "bader_charge_e": 2.15}, "Hf": {"coordination": 5.8, "bond_A": 2.082, "bader_charge_e": 2.74}, "Zr": {"coordination": 5.7, "bond_A": 2.097, "bader_charge_e": 2.7}, "O": {"coordination": 2.9, "bond_A": 2.089, "bader_charge_e": -1.36}, "F": {"coordination": 2.9, "bond_A": 2.204, "bader_charge_e": -0.82}}, "mean_anion_shifts_from_fluorite_A": {"tetragonal_along_a": 0.488, "polar_along_c": -0.067, "antipolar_along_c": 0.31}}, "gap_eV": {"r²SCAN+rVV10": 5.13, "HSE06": 6.29}}}, "across the cation planes": {"motion": "The threefold oxygens go on through a plane of cations, by the Pbcm structure. That moves charge the opposite way to the other two routes.", "barrier_meV_per_formula_unit": {"r²SCAN+rVV10": 143.5, "r²SCAN": 156.1, "PBEsol": 147.2, "LDA": 144.2, "HSE06": 175.1}, "polarisation_uC_per_cm2": {"r²SCAN+rVV10": 66.4, "r²SCAN": 67.5, "PBEsol": 66.1, "LDA": 65.9}, "steepest_slope_as_a_field_there_and_back_MV_per_cm": {"r²SCAN+rVV10": [15.2, 15.2], "r²SCAN": [16.0, 16.0], "PBEsol": [15.7, 15.6], "LDA": [16.0, 16.0]}, "reversed_state's_energy_meV_per_formula_unit": {"r²SCAN+rVV10": 0.5, "r²SCAN": 0.5, "PBEsol": 0.5, "LDA": 0.4}, "r²SCAN+rVV10": {"anions'_mean_travel_against_the_cations_A": 0.695, "effective_charge_of_an_anion_over_that_travel_e": -2.0, "images": {"charge_switched_uC_per_cm2": [0.0, 8.5, 19.6, 34.0, 50.0, 66.4, 82.9, 98.9, 113.2, 124.3, 132.9], "energy_meV_per_formula_unit": [0.0, 9.5, 39.1, 84.9, 126.7, 143.4, 126.7, 85.0, 39.5, 9.9, 0.5], "largest_force_left_eV_per_A": 0.04}}, "top": {"r²SCAN+rVV10": {"a_b_c_A": [5.279, 4.989, 4.968], "volume_per_cation_site_A3": 32.71, "by_element": {"Sc": {"coordination": 6.0, "bond_A": 2.099, "bader_charge_e": 2.13}, "Hf": {"coordination": 6.1, "bond_A": 2.111, "bader_charge_e": 2.72}, "Zr": {"coordination": 6.1, "bond_A": 2.126, "bader_charge_e": 2.68}, "O": {"coordination": 3.1, "bond_A": 2.104, "bader_charge_e": -1.35}, "F": {"bond_A": 2.142, "bader_charge_e": -0.82}}, "mean_anion_shifts_from_fluorite_A": {"tetragonal_along_a": 0.368, "polar_along_c": 0.621, "antipolar_along_c": 0.621}}, "gap_eV": {"r²SCAN+rVV10": 4.68, "HSE06": 5.68}}}}, "easiest_uniform_route": {"r²SCAN+rVV10": "by the tetragonal structure", "r²SCAN": "by the tetragonal structure", "PBEsol": "by the tetragonal structure", "LDA": "by the tetragonal structure", "HSE06": "with the layers changing roles or by the tetragonal structure (within 2 meV)", "note": "r²SCAN+rVV10 counts the second band with the layers changing roles. The other methods have only the first bands."}, "lowest_free_path_found": {"search": "PET-MAD relaxed 14 paths, towards 3 reversed states. The one that was kept, by its r²SCAN+rVV10 top, began as the route across the cation planes, taken by single rows of oxygen. It has 5 high summits in PET-MAD, of which r²SCAN+rVV10 refined 1. No path began from the second, lower band with the layers changing roles, which might have led to a lower one.", "barrier_meV_per_formula_unit": {"r²SCAN+rVV10": 55.2, "r²SCAN": 59.5, "PBEsol": 54.6, "LDA": 54.4, "HSE06": 65.7}, "PET-MAD": {"deepest_well_on_the_way_under_both_polar_states_meV_per_formula_unit": 14}, "r²SCAN+rVV10": {"barrier_eV_per_cell": 1.77, "barrier_over_the_lowest_uniform_one": 0.87, "rows_of_oxygen_at_the_top": {"under a fifth of the way": 5, "on their way": 3, "over four fifths of the way": 0}}, "top": {"r²SCAN+rVV10": {"a_b_c_A": [5.244, 5.011, 5.059], "volume_per_cation_site_A3": 33.24, "by_element": {"Sc": {"coordination": 6.9, "bond_A": 2.149, "bader_charge_e": 2.14}, "Hf": {"coordination": 6.6, "bond_A": 2.128, "bader_charge_e": 2.73}, "Zr": {"coordination": 6.7, "bond_A": 2.144, "bader_charge_e": 2.69}, "O": {"coordination": 3.4, "bond_A": 2.131, "bader_charge_e": -1.35}, "F": {"coordination": 2.9, "bond_A": 2.221, "bader_charge_e": -0.82}}, "mean_anion_shifts_from_fluorite_A": {"tetragonal_along_a": 0.354, "polar_along_c": 0.446, "antipolar_along_c": 0.449}}, "gap_eV": {"r²SCAN+rVV10": 4.6, "HSE06": 5.72}}}, "changes": {"from": "Hf0.5Zr0.5O2, stress-free", "the barrier to uniform reversal by the tetragonal structure, in meV per formula unit": {"r²SCAN+rVV10": 1.5, "r²SCAN": 1.7, "PBEsol": 1.1, "LDA": 0.9, "HSE06": 1.5, "methods_agree_on_the_sign": "too close to tell"}, "the barrier to uniform reversal with the layers changing roles, in meV per formula unit": {"r²SCAN+rVV10": 4.4, "r²SCAN": 5.2, "PBEsol": 3.9, "LDA": 2.9, "HSE06": 6.2, "methods_agree_on_the_sign": "yes"}, "the barrier to uniform reversal across the cation planes, in meV per formula unit": {"r²SCAN+rVV10": -4.7, "r²SCAN": -5.7, "PBEsol": -5.2, "LDA": -4.1, "HSE06": -6.4, "methods_agree_on_the_sign": "yes"}, "the barrier on the lowest free path found, in meV per formula unit": {"r²SCAN+rVV10": -1.6, "r²SCAN": -1.9, "PBEsol": -1.7, "LDA": -1.5, "methods_agree_on_the_sign": "too close to tell"}, "the polarisation that reverses by the tetragonal structure, in μC/cm²": {"r²SCAN+rVV10": -1.3, "r²SCAN": -1.3, "PBEsol": -1.4, "LDA": -1.5, "methods_agree_on_the_sign": "yes"}, "the polarisation that reverses across the cation planes, in μC/cm²": {"r²SCAN+rVV10": -0.9, "r²SCAN": -1.0, "PBEsol": -0.9, "LDA": -0.8, "methods_agree_on_the_sign": "yes"}}, "r²SCAN+rVV10_structure_at_the_top_by_the_tetragonal_structure": {"cell_A": [[10.43, 0.0, 0.0], [0.0, 10.14, 0.0], [0.0, 0.0, 10.15]], "fractional_positions": {"Sc": "0.9972 0.0119 0.0361", "Hf": "0.9915 0.0033 0.5268; 0.0072 0.2434 0.7801; 0.9951 0.4973 0.5219; 0.0066 0.7515 0.2721; 0.2415 0.2470 0.5272; 0.2444 0.7499 0.5246; 0.5018 0.2489 0.2759; 0.5059 0.2500 0.7745; 0.4933 0.5031 0.0274; 0.4925 0.5021 0.5250; 0.5038 0.7468 0.2780; 0.7508 0.0102 0.7708; 0.7445 0.2466 0.0255; 0.7453 0.2510 0.5228; 0.7417 0.7447 0.0311", "Zr": "0.0041 0.2468 0.2747; 0.9932 0.5039 0.0271; 0.0127 0.7396 0.7684; 0.2523 0.0009 0.2727; 0.2558 0.0023 0.7768; 0.2459 0.2465 0.0246; 0.2518 0.5027 0.2755; 0.2570 0.5015 0.7773; 0.2460 0.7497 0.0258; 0.4973 0.0033 0.0262; 0.4928 0.0038 0.5240; 0.5094 0.7481 0.7746; 0.7541 0.0003 0.2720; 0.7523 0.5007 0.2763; 0.7568 0.5038 0.7755; 0.7488 0.7503 0.5245", "O": "0.1452 0.1243 0.1504; 0.0989 0.1179 0.3993; 0.1453 0.1164 0.6475; 0.1051 0.1142 0.8983; 0.0917 0.3692 0.1365; 0.1549 0.3670 0.3882; 0.0881 0.3609 0.6337; 0.1601 0.3590 0.8808; 0.1447 0.6224 0.1475; 0.0990 0.6194 0.3968; 0.1489 0.6192 0.6475; 0.1047 0.6120 0.8955; 0.0961 0.8693 0.1353; 0.1579 0.8628 0.3819; 0.0912 0.8625 0.6278; 0.1642 0.8544 0.8747; 0.3967 0.1327 0.1471; 0.3481 0.1337 0.3963; 0.3962 0.1349 0.6468; 0.3553 0.1318 0.8971; 0.3407 0.3879 0.1324; 0.4065 0.3875 0.3824; 0.3396 0.3867 0.6312; 0.4101 0.3859 0.8837; 0.3965 0.6325 0.1491; 0.3503 0.6327 0.3979; 0.3993 0.6326 0.6475; 0.3551 0.6300 0.8995; 0.3446 0.8873 0.1322; 0.4066 0.8855 0.3831; 0.3417 0.8863 0.6320; 0.4140 0.8862 0.8830; 0.6457 0.1169 0.1442; 0.5991 0.1193 0.3944; 0.6463 0.1245 0.6455; 0.6030 0.1194 0.8938; 0.5898 0.3627 0.1337; 0.6538 0.3643 0.3849; 0.5904 0.3690 0.6353; 0.6603 0.3645 0.8839; 0.6430 0.6166 0.1501; 0.5998 0.6188 0.3996; 0.6499 0.6241 0.6496; 0.6044 0.6199 0.9018; 0.5929 0.8622 0.1353; 0.6563 0.8639 0.3840; 0.5944 0.8724 0.6372; 0.6712 0.8668 0.8857; 0.8919 0.1362 0.1502; 0.8490 0.1262 0.4010; 0.8959 0.1325 0.6485; 0.8520 0.1329 0.8958; 0.8394 0.3880 0.1310; 0.9031 0.3801 0.3856; 0.8384 0.3884 0.6302; 0.9111 0.3890 0.8808; 0.8941 0.6336 0.1479; 0.8503 0.6275 0.3978; 0.9014 0.6283 0.6445; 0.8553 0.6428 0.8951; 0.8444 0.8845 0.1311; 0.9062 0.8807 0.3882; 0.8442 0.8847 0.6417", "F": "0.9224 0.8944 0.8796"}}, "notes_on_the_results": {"doubts": ["In LDA the band with the layers changing roles turns sharply at its highest image, which thus wasn't climbing when the band ended. So that barrier is only that image's height, and may be no saddle's."]}, "run_times": ["tighter r²SCAN+rVV10 relaxations of the phases in our DFT code, 5 runs (96 atoms): 59 to 108 s each on 8 vCPUs (AMD EPYC 9755, Intel Xeon 6975P-C, Intel Xeon Platinum 8488C).", "one route's r²SCAN+rVV10 relaxations and elastic bands in our DFT code, with starts and steps from PET-MAD, 4 runs (96 atoms): 638 to 903 s each on 8 vCPUs (AMD EPYC 9755).", "a search for paths with PET-MAD, and its r²SCAN+rVV10 saddles in our DFT code, 2 runs (96 atoms): 934 to 1,363 s each on 16 vCPUs (AMD EPYC 9755).", "r²SCAN+rVV10 single points in our DFT code, with a search for lower electronic states and Bader charges (96 atoms): 2,403 s on 8 vCPUs (AMD EPYC 9755).", "the phases, bands and saddle relaxed again in r²SCAN, in our DFT code, with steps from PET-MAD (96 atoms): 1,840 s on 8 vCPUs (AMD EPYC 9755).", "tighter r²SCAN relaxations of the phases in our DFT code (96 atoms): 382 s on 8 vCPUs (AMD EPYC 9755).", "r²SCAN single points in our DFT code, with a search for lower electronic states (96 atoms): 822 s on 8 vCPUs (AMD EPYC 9755).", "the phases, bands and saddle relaxed again in PBEsol, in our DFT code, with steps from PET-MAD (96 atoms): 1,015 s on 8 vCPUs (AMD EPYC 9755).", "tighter PBEsol relaxations of the phases in our DFT code (96 atoms): 288 s on 8 vCPUs (AMD EPYC 9755).", "PBEsol single points in our DFT code, with a search for lower electronic states (96 atoms): 218 s on 8 vCPUs (AMD EPYC 9755).", "the phases, bands and saddle relaxed again in LDA, in our DFT code, with steps from PET-MAD (96 atoms): 1,506 s on 8 vCPUs (AMD EPYC 9755).", "tighter LDA relaxations of the phases in our DFT code (96 atoms): 186 s on 8 vCPUs (AMD EPYC 9755).", "LDA single points in our DFT code, with a search for lower electronic states (96 atoms): 173 s on 8 vCPUs (AMD EPYC 9755).", "HSE06 single points in our DFT code, with a search for lower electronic states, 2 runs (96 atoms): 76 to 97 s each on one H100.", "r²SCAN+rVV10 single points in our DFT code, with a search for lower electronic states and Berry phases (96 atoms): 2,909 s on 8 vCPUs (AMD EPYC 9755).", "r²SCAN single points in our DFT code, with a search for lower electronic states and Berry phases (96 atoms): 2,156 s on 8 vCPUs (AMD EPYC 9755).", "PBEsol single points in our DFT code, with a search for lower electronic states and Berry phases (96 atoms): 595 s on 8 vCPUs (AMD EPYC 9755).", "LDA single points in our DFT code, with a search for lower electronic states and Berry phases (96 atoms): 490 s on 8 vCPUs (AMD EPYC 9755).", "r²SCAN+rVV10 single points in our DFT code, with a search for lower electronic states (96 atoms): 188 s on 8 vCPUs (AMD EPYC 9755)."]}